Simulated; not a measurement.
{"material": "MoB on InP(001)", "family": "metallic compounds on III–V and II–VI semiconductors", "design": {"semiconductor": "InP", "face": "(001)", "contact": "MoB"}, "name": "MoB on InP(001)", "semiconductor": "InP", "semiconductor_face": "(001)", "contact": "MoB", "contact_structure": "relaxed from COD 9008953", "contact_space_group": "I4_1/amd", "spin": "none, so any magnetic order is left out", "terminating_element": null, "segregated_element": null, "method": "Periodic cells of alternating semiconductor and contact, each with two interfaces and its own orientation of the contact, which takes the strain. The learned potential PET-MAD chose each cell's endings and arrangement. Our DFT code then relaxed all but the semiconductor's middle in r²SCAN (PAW, 480 eV). A barrier joins r²SCAN's Fermi level to the bulk's HSE06 band edges through the electrostatic potential in that middle, with spin–orbit coupling in the valence edge. It and the interface energy are means of the cell's two interfaces. The interface energy is against the bulk semiconductor and the strained contact, whose strain energy is the learned potential's, at the chemical potentials given, which are in the middle of any range that is left free, and against the pure element for any added atoms. That with no reservoir has each cell at the potentials that favour it least, of those that the two crystals allow. A relaxation has settled once its forces are under 0.12 eV/Å and the next step promises under 0.03 eV, or once they are under 0.35 eV/Å and two steps have gained under 0.03 eV.", "check_against_measurements": {"summary": "This method failed its comparison with measurements on such contacts. Against 47 published barriers of cleanly laid contacts on III–V crystals, nearly all pure metals and two on an antimony-covered face, it was 0.30 eV off (root mean square), and 0.19 eV too low on average. The difference between two contacts on one crystal was 0.22 eV off, which is worse than the 0.17 eV of predicting none, though the difference between two semiconductors under one metal did beat that. These compounds, the ordered alloys and interface energies are unchecked. So these values are this method's, and aren't known to be a real contact's.", "properties": {}}, "notes": ["with one cell, the barrier is that of the arrangement found, and another search could give a different one", "every interface is clean and at 0 K; the search lets the outer 3 to 4 Å of each crystal mix, which for a reactive metal can take up most or all of the contact, as that may be only 11 Å thick", "the search is short and can miss the lowest arrangement, and the barriers have no image lowering or band bending", "the k-mesh is shifted to leave out the zone's centre, so states at a band's very edge aren't sampled; a negative barrier means that the Fermi level lies in the band, and its size is rough", "VASP supplied the band edges' small steps from the k-mesh to the true extrema, and the spin–orbit shift"], "caution": "Some of these results are doubtful; see the notes after them.", "electron_barrier_eV": 0.34, "hole_barrier_eV": 1.0, "hse06_band_gap_eV": 1.34, "interface_energy_J_per_m2": 1.52, "interface_energy_with_no_reservoir_J_per_m2": 1.86, "values_are": "means over the cells", "cells_without_a_result": 0, "barrier_standard_error_eV": 0.14, "barrier_standard_error_is": "from the 0.14 eV by which such a contact's cells usually scatter", "chemical_potentials_against_the_elements_eV": {"In": -0.38, "P": -0.38, "Mo": -0.53, "B": -0.53}, "cells": [{"contact_face": "(001)", "contact_strains_percent": [-0.1, -0.1], "area_angstrom2": 87.1, "formula": "B70In40Mo72P47", "electron_barrier_eV": 0.34, "hole_barrier_eV": 1.0, "interface_energy_J_per_m2": 1.52, "rough_electron_barriers_at_the_semiconductors_upper_and_lower_faces_from_the_field_in_its_middle_eV": [0.28, 0.39], "k_mesh": [4, 4, 1], "largest_force_eV_per_angstrom": 0.108, "relaxation_settled": true, "thickest_mixed_layer_angstrom": 0.0, "contact_atoms": 142, "contact_atoms_over_3.6_angstrom_from_the_semiconductors": 94, "structure_from_the_learned_potential": {"lattice_angstrom": [[4.174, 8.349, 0.0], [-8.349, 4.174, 0.0], [2.77, -1.434, 41.866]], "species": ["Mo", "Mo", "Mo", "Mo", "Mo", "Mo", "Mo", "Mo", "Mo", "B", "B", "B", "B", "B", "B", "B", "B", "B", "B", "B", "B", "B", "B", "B", "B", "B", "Mo", "Mo", "Mo", "Mo", "Mo", "Mo", "Mo", "Mo", "Mo", "P", "P", "P", "P", "P", "P", "In", "In", "In", "In", "In", "P", "P", "P", "P", "P", "In", "In", "In", "In", "In", "P", "P", "P", "P", "P", "In", "In", "In", "In", "In", "P", "P", "P", "P", "P", "In", "In", "In", "In", "In", "P", "P", "P", "P", "P", "In", "In", "In", "In", "In", "P", "P", "P", "P", "P", "In", "In", "In", "In", "In", "P", "P", "P", "P", "P", "In", "In", "In", "In", "In", "P", "P", "P", "P", "P", "In", "In", "In", "In", "In", "P", "P", "P", "P", "P", "P", "Mo", "Mo", "Mo", "Mo", "Mo", "Mo", "Mo", "Mo", "Mo", "B", "B", "B", "B", "B", "B", "B", "B", "B", "B", "B", "B", "B", "B", "B", "B", "B", "Mo", "Mo", "Mo", "Mo", "Mo", "Mo", "Mo", "Mo", "Mo", "Mo", "Mo", "Mo", "Mo", "Mo", "Mo", "Mo", "Mo", "Mo", "B", "B", "B", "B", "B", "B", "B", "B", "B", "B", "B", "B", "B", "B", "B", "B", "B", "B", "Mo", "Mo", "Mo", "Mo", "Mo", "Mo", "Mo", "Mo", "Mo", "Mo", "Mo", "Mo", "Mo", "Mo", "Mo", "Mo", "Mo", "Mo", "B", "B", "B", "B", "B", "B", "B", "B", "B", "B", "B", "B", "B", "B", "B", "B", "B", "B", "Mo", "Mo", "Mo", "Mo", "Mo", "Mo", "Mo", "Mo", "Mo"], "cartesian_positions_angstrom": [[-3.798, 3.127, -15.764], [-6.574, 4.513, -15.762], [-3.802, 10.042, -15.762], [-5.188, 7.273, -15.762], [-1.034, 8.665, -15.753], [0.357, 4.501, -15.738], [-1.035, 1.699, -15.72], [1.76, 7.309, -15.717], [-2.413, 5.882, -15.72], [-1.714, 10.758, -15.08], [1.082, 9.382, -15.057], [3.841, 7.985, -15.06], [1.07, 2.412, -15.04], [2.452, 5.198, -15.04], [-1.734, 3.798, -15.029], [-3.11, 7.94, -15.014], [-0.331, 6.59, -15.001], [-4.478, 5.204, -14.982], [-0.314, 10.056, -14.138], [-3.118, 11.459, -14.138], [-4.494, 8.63, -14.108], [-0.343, 3.104, -14.089], [1.09, 5.899, -14.057], [-5.868, 5.89, -14.043], [-1.76, 7.276, -14.006], [-3.086, 4.504, -13.975], [-5.212, 3.739, -13.351], [-2.446, 9.412, -13.33], [1.789, 3.776, -13.336], [0.361, 1.011, -13.322], [-2.428, 2.385, -13.295], [0.337, 8.008, -13.291], [3.206, 6.586, -13.295], [-0.948, 5.21, -13.273], [-3.844, 6.578, -13.203], [2.465, 8.613, -12.276], [-4.49, 8.692, -12.077], [-3.1, 11.524, -12.045], [-0.254, 3.141, -12.04], [-0.329, 10.111, -11.977], [-0.127, 6.556, -11.39], [-5.683, 6.069, -10.85], [-2.505, 6.263, -10.554], [2.118, 6.113, -10.346], [-2.188, 2.194, -10.271], [-1.999, 10.389, -9.91], [-6.191, 8.112, -8.995], [2.132, 8.338, -8.89], [-6.183, 4.336, -8.852], [-2.16, 4.29, -8.863], [-2.171, 8.184, -8.774], [0.024, 8.276, -7.395], [-4.16, 4.188, -7.3], [-4.266, 8.348, -7.342], [0.027, 0.068, -7.387], [0.045, 4.156, -7.515], [-4.179, 2.045, -5.922], [-4.176, 6.275, -5.86], [-4.176, 10.472, -5.928], [0.001, 2.136, -5.917], [0.015, 6.195, -5.933], [2.087, 6.262, -4.428], [-2.087, 2.087, -4.428], [-2.087, 6.262, -4.428], [-2.087, 10.436, -4.428], [-6.262, 6.262, -4.428], [2.087, 8.349, -2.952], [-2.087, 4.174, -2.952], [-2.087, 8.349, -2.952], [-6.262, 4.174, -2.952], [2.087, 4.174, -2.952], [-4.174, 8.349, -1.476], [0.0, 0.0, -1.476], [0.0, 4.174, -1.476], [0.0, 8.349, -1.476], [-4.174, 4.174, -1.476], [-4.174, 10.436, 0.0], [0.0, 2.087, 0.0], [0.0, 6.262, 0.0], [-4.174, 2.087, 0.0], [-4.174, 6.262, 0.0], [-2.087, 6.262, 1.476], [-2.087, 10.436, 1.476], [-6.262, 6.262, 1.476], [2.087, 6.262, 1.476], [-2.087, 2.087, 1.476], [-2.087, 8.349, 2.952], [-6.262, 4.174, 2.952], [2.087, 4.174, 2.952], [2.087, 8.349, 2.952], [-2.087, 4.174, 2.952], [0.0, 4.174, 4.428], [0.0, 8.349, 4.428], [-4.174, 4.174, 4.428], [-4.174, 8.349, 4.428], [0.0, 0.0, 4.428], [-0.036, 6.252, 5.907], [-4.162, 2.089, 5.88], [-4.164, 6.259, 5.941], [-4.227, 10.445, 5.93], [0.056, 2.085, 5.911], [-6.236, 6.247, 7.445], [2.006, 6.214, 7.412], [-2.056, 2.167, 7.318], [-2.079, 6.244, 7.448], [-2.087, 10.422, 7.312], [1.99, 8.422, 8.743], [-2.103, 8.402, 8.826], [-2.042, 4.14, 8.913], [-6.124, 4.095, 8.907], [1.957, 4.142, 8.96], [-4.235, 12.236, 10.034], [-4.223, 8.269, 10.297], [0.006, 8.762, 10.4], [-4.045, 4.166, 10.551], [-0.07, 4.102, 10.653], [-0.35, 6.523, 11.447], [3.093, 6.528, 12.081], [0.522, 1.076, 12.135], [-2.361, 9.419, 12.15], [-2.436, 2.357, 12.147], [-3.857, 6.514, 12.237], [-3.19, 4.413, 13.342], [-1.739, 7.226, 13.352], [-4.476, 8.662, 13.364], [-0.324, 10.006, 13.361], [1.036, 5.893, 13.363], [-0.338, 3.029, 13.382], [2.518, 8.667, 13.416], [-3.178, 11.387, 13.429], [-5.876, 5.851, 13.45], [1.774, 3.775, 14.093], [0.374, 7.951, 14.102], [-1.087, 5.139, 14.101], [-5.202, 3.755, 14.113], [-2.429, 9.29, 14.186], [-2.411, 2.378, 14.189], [3.116, 6.541, 14.206], [0.367, 0.993, 14.229], [-0.356, 6.541, 15.074], [-1.743, 3.784, 15.102], [1.057, 9.321, 15.112], [-1.719, 10.712, 15.119], [-4.501, 5.136, 15.133], [1.066, 2.391, 15.136], [2.452, 5.13, 15.135], [-3.137, 7.93, 15.15], [3.828, 7.942, 15.173], [0.352, 4.466, 15.803], [-2.452, 5.867, 15.802], [-1.029, 8.627, 15.815], [-5.185, 7.23, 15.814], [1.734, 7.231, 15.828], [-3.811, 3.056, 15.832], [-3.82, 10.026, 15.844], [-6.596, 4.449, 15.848], [-1.037, 1.69, 15.863], [1.051, 9.328, 17.639], [3.833, 7.939, 17.647], [-1.727, 10.719, 17.64], [-0.352, 6.541, 17.624], [2.443, 5.143, 17.632], [-3.122, 7.934, 17.634], [-1.734, 3.776, 17.628], [1.064, 2.379, 17.632], [-4.511, 5.156, 17.631], [-1.037, 8.628, 18.339], [1.742, 7.232, 18.338], [-3.82, 10.02, 18.344], [-2.431, 5.851, 18.335], [0.355, 4.458, 18.335], [-5.205, 7.238, 18.342], [-3.816, 3.066, 18.342], [-1.034, 1.681, 18.343], [-6.601, 4.458, 18.344], [0.354, 7.93, 19.368], [3.137, 6.54, 19.373], [-2.425, 9.326, 19.375], [-1.036, 5.154, 19.368], [1.75, 3.761, 19.374], [-3.817, 6.544, 19.374], [-2.424, 2.373, 19.37], [0.359, 0.983, 19.374], [-5.208, 3.761, 19.376], [-0.337, 10.022, 20.078], [2.443, 8.632, 20.076], [-3.121, 11.415, 20.078], [-1.729, 7.238, 20.077], [1.05, 5.847, 20.074], [-4.513, 8.631, 20.079], [-3.119, 4.46, 20.077], [-0.337, 3.071, 20.075], [-5.902, 5.851, 20.077], [-2.429, 9.326, 21.876], [0.356, 7.932, 21.873], [3.14, 6.541, 21.875], [-3.82, 6.546, 21.878], [-1.033, 5.152, 21.876], [1.751, 3.761, 21.878], [-5.21, 3.763, 21.874], [-2.424, 2.372, 21.872], [0.36, 0.979, 21.873], [-1.734, 7.239, 22.582], [1.056, 5.844, 22.582], [-4.514, 8.632, 22.584], [-3.124, 4.458, 22.579], [-0.335, 3.064, 22.579], [-5.906, 5.847, 22.582], [-0.341, 10.022, 22.576], [2.445, 8.629, 22.575], [-3.122, 11.413, 22.58], [-1.038, 8.629, 23.609], [1.75, 7.237, 23.609], [-3.818, 10.025, 23.618], [-2.431, 5.85, 23.611], [0.363, 4.452, 23.616], [-5.212, 7.239, 23.615], [-3.819, 3.066, 23.607], [-1.032, 1.672, 23.604], [-6.602, 4.455, 23.613], [-3.128, 7.942, 24.323], [-0.338, 6.537, 24.31], [2.45, 5.154, 24.325], [-4.52, 5.15, 24.322], [-1.726, 3.764, 24.309], [1.053, 2.363, 24.324], [-1.734, 10.721, 24.32], [1.054, 9.328, 24.305], [3.838, 7.937, 24.318]]}, "structure_relaxed_in_r2scan": {"lattice_angstrom": [[4.174, 8.349, 0.0], [-8.349, 4.174, 0.0], [2.755, -1.486, 41.899]], "species": ["Mo", "Mo", "Mo", "Mo", "Mo", "Mo", "Mo", "Mo", "Mo", "B", "B", "B", "B", "B", "B", "B", "B", "B", "B", "B", "B", "B", "B", "B", "B", "B", "Mo", "Mo", "Mo", "Mo", "Mo", "Mo", "Mo", "Mo", "Mo", "P", "P", "P", "P", "P", "P", "In", "In", "In", "In", "In", "P", "P", "P", "P", "P", "In", "In", "In", "In", "In", "P", "P", "P", "P", "P", "In", "In", "In", "In", "In", "P", "P", "P", "P", "P", "In", "In", "In", "In", "In", "P", "P", "P", "P", "P", "In", "In", "In", "In", "In", "P", "P", "P", "P", "P", "In", "In", "In", "In", "In", "P", "P", "P", "P", "P", "In", "In", "In", "In", "In", "P", "P", "P", "P", "P", "In", "In", "In", "In", "In", "P", "P", "P", "P", "P", "P", "Mo", "Mo", "Mo", "Mo", "Mo", "Mo", "Mo", "Mo", "Mo", "B", "B", "B", "B", "B", "B", "B", "B", "B", "B", "B", "B", "B", "B", "B", "B", "B", "Mo", "Mo", "Mo", "Mo", "Mo", "Mo", "Mo", "Mo", "Mo", "Mo", "Mo", "Mo", "Mo", "Mo", "Mo", "Mo", "Mo", "Mo", "B", "B", "B", "B", "B", "B", "B", "B", "B", "B", "B", "B", "B", "B", "B", "B", "B", "B", "Mo", "Mo", "Mo", "Mo", "Mo", "Mo", "Mo", "Mo", "Mo", "Mo", "Mo", "Mo", "Mo", "Mo", "Mo", "Mo", "Mo", "Mo", "B", "B", "B", "B", "B", "B", "B", "B", "B", "B", "B", "B", "B", "B", "B", "B", "B", "B", "Mo", "Mo", "Mo", "Mo", "Mo", "Mo", "Mo", "Mo", "Mo"], "cartesian_positions_angstrom": [[-3.775, 3.173, -15.801], [-6.58, 4.558, -15.796], [-3.804, 10.098, -15.81], [-5.17, 7.322, -15.808], [-1.01, 8.714, -15.792], [0.367, 4.557, -15.791], [-1.016, 1.734, -15.785], [1.776, 7.353, -15.759], [-2.394, 5.937, -15.745], [-1.708, 10.802, -15.094], [1.11, 9.422, -15.076], [3.834, 8.034, -15.06], [1.093, 2.471, -15.075], [2.468, 5.252, -15.056], [-1.721, 3.848, -15.068], [-3.089, 8.012, -15.03], [-0.321, 6.641, -15.016], [-4.471, 5.247, -15.009], [-0.306, 10.112, -14.151], [-3.117, 11.496, -14.138], [-4.488, 8.686, -14.122], [-0.331, 3.157, -14.121], [1.09, 5.95, -14.067], [-5.863, 5.945, -14.066], [-1.742, 7.324, -14.006], [-3.068, 4.566, -13.984], [-5.196, 3.803, -13.367], [-2.424, 9.452, -13.337], [1.784, 3.848, -13.373], [0.382, 1.081, -13.361], [-2.4, 2.462, -13.373], [0.325, 8.081, -13.321], [3.186, 6.644, -13.3], [-0.934, 5.246, -13.298], [-3.828, 6.633, -13.268], [2.462, 8.662, -12.226], [-4.508, 8.737, -12.029], [-3.1, 11.625, -12.031], [-0.244, 3.176, -11.972], [-0.267, 10.184, -11.94], [-0.112, 6.621, -11.396], [-5.616, 6.02, -10.831], [-2.48, 6.192, -10.594], [2.116, 6.177, -10.292], [-2.127, 2.048, -10.228], [-1.998, 10.329, -9.952], [-6.202, 8.099, -9.036], [2.119, 8.279, -8.752], [-6.202, 4.272, -8.866], [-2.15, 4.215, -8.898], [-2.178, 8.139, -8.793], [-0.027, 8.252, -7.35], [-4.157, 4.165, -7.332], [-4.274, 8.316, -7.366], [0.052, 0.024, -7.338], [0.042, 4.122, -7.529], [-4.184, 2.041, -5.912], [-4.179, 6.249, -5.867], [-4.174, 10.423, -5.909], [0.005, 2.12, -5.908], [0.007, 6.156, -5.918], [2.087, 6.262, -4.428], [-2.087, 2.087, -4.428], [-2.087, 6.262, -4.428], [-2.087, 10.436, -4.428], [-6.262, 6.262, -4.428], [2.087, 8.349, -2.952], [-2.087, 4.174, -2.952], [-2.087, 8.349, -2.952], [-6.262, 4.174, -2.952], [2.087, 4.174, -2.952], [-4.174, 8.349, -1.476], [0.0, 0.0, -1.476], [0.0, 4.174, -1.476], [0.0, 8.349, -1.476], [-4.174, 4.174, -1.476], [-4.174, 10.436, 0.0], [0.0, 2.087, 0.0], [0.0, 6.262, 0.0], [-4.174, 2.087, 0.0], [-4.174, 6.262, 0.0], [-2.087, 6.262, 1.476], [-2.087, 10.436, 1.476], [-6.262, 6.262, 1.476], [2.087, 6.262, 1.476], [-2.087, 2.087, 1.476], [-2.087, 8.349, 2.952], [-6.262, 4.174, 2.952], [2.087, 4.174, 2.952], [2.087, 8.349, 2.952], [-2.087, 4.174, 2.952], [0.0, 4.174, 4.428], [0.0, 8.349, 4.428], [-4.174, 4.174, 4.428], [-4.174, 8.349, 4.428], [0.0, 0.0, 4.428], [-0.027, 6.256, 5.896], [-4.164, 2.09, 5.875], [-4.161, 6.263, 5.94], [-4.213, 10.445, 5.926], [0.052, 2.087, 5.902], [-6.238, 6.252, 7.443], [2.016, 6.212, 7.404], [-2.058, 2.17, 7.315], [-2.067, 6.268, 7.442], [-2.077, 10.43, 7.33], [2.009, 8.42, 8.732], [-2.083, 8.41, 8.855], [-2.01, 4.161, 8.896], [-6.108, 4.108, 8.919], [1.96, 4.144, 8.96], [-4.224, 12.237, 10.023], [-4.223, 8.328, 10.277], [0.051, 8.758, 10.399], [-4.017, 4.256, 10.496], [-0.048, 4.109, 10.66], [-0.347, 6.527, 11.438], [3.1, 6.516, 12.022], [0.579, 1.11, 12.072], [-2.338, 9.424, 12.092], [-2.47, 2.374, 12.063], [-3.92, 6.485, 12.159], [-3.183, 4.412, 13.367], [-1.734, 7.231, 13.352], [-4.493, 8.66, 13.362], [-0.338, 9.988, 13.383], [1.048, 5.877, 13.372], [-0.343, 3.036, 13.37], [2.482, 8.648, 13.4], [-3.162, 11.402, 13.406], [-5.895, 5.83, 13.476], [1.768, 3.768, 14.087], [0.365, 7.939, 14.078], [-1.087, 5.141, 14.074], [-5.199, 3.749, 14.116], [-2.44, 9.272, 14.178], [-2.412, 2.368, 14.166], [3.125, 6.548, 14.19], [0.347, 0.994, 14.2], [-0.361, 6.538, 15.06], [-1.741, 3.772, 15.096], [1.052, 9.316, 15.106], [-1.723, 10.709, 15.111], [-4.488, 5.146, 15.129], [1.053, 2.39, 15.13], [2.461, 5.119, 15.128], [-3.151, 7.894, 15.127], [3.825, 7.941, 15.155], [0.351, 4.461, 15.802], [-2.456, 5.86, 15.825], [-1.041, 8.607, 15.829], [-5.179, 7.228, 15.835], [1.73, 7.227, 15.833], [-3.813, 3.063, 15.846], [-3.816, 10.008, 15.865], [-6.591, 4.445, 15.852], [-1.041, 1.682, 15.883], [1.054, 9.319, 17.633], [3.828, 7.935, 17.634], [-1.728, 10.709, 17.632], [-0.351, 6.539, 17.614], [2.45, 5.144, 17.628], [-3.123, 7.933, 17.63], [-1.734, 3.757, 17.626], [1.058, 2.367, 17.624], [-4.511, 5.15, 17.628], [-1.034, 8.62, 18.342], [1.743, 7.231, 18.339], [-3.821, 10.018, 18.353], [-2.432, 5.848, 18.337], [0.356, 4.452, 18.329], [-5.206, 7.237, 18.342], [-3.816, 3.061, 18.346], [-1.034, 1.672, 18.35], [-6.6, 4.45, 18.342], [0.353, 7.927, 19.363], [3.135, 6.538, 19.372], [-2.426, 9.321, 19.373], [-1.036, 5.149, 19.356], [1.747, 3.76, 19.362], [-3.819, 6.541, 19.368], [-2.428, 2.369, 19.375], [0.358, 0.975, 19.37], [-5.209, 3.754, 19.372], [-0.34, 10.016, 20.077], [2.441, 8.626, 20.081], [-3.122, 11.413, 20.079], [-1.73, 7.233, 20.076], [1.044, 5.844, 20.068], [-4.516, 8.626, 20.083], [-3.124, 4.457, 20.076], [-0.335, 3.063, 20.076], [-5.906, 5.844, 20.073], [-2.436, 9.32, 21.882], [0.355, 7.929, 21.876], [3.14, 6.537, 21.885], [-3.818, 6.544, 21.875], [-1.038, 5.143, 21.879], [1.752, 3.758, 21.881], [-5.211, 3.756, 21.881], [-2.423, 2.369, 21.883], [0.353, 0.974, 21.877], [-1.731, 7.237, 22.58], [1.052, 5.841, 22.59], [-4.518, 8.631, 22.597], [-3.126, 4.454, 22.584], [-0.336, 3.062, 22.588], [-5.909, 5.844, 22.59], [-0.339, 10.019, 22.582], [2.442, 8.626, 22.585], [-3.125, 11.409, 22.589], [-1.036, 8.626, 23.61], [1.746, 7.235, 23.616], [-3.82, 10.022, 23.628], [-2.427, 5.845, 23.605], [0.36, 4.449, 23.616], [-5.214, 7.237, 23.612], [-3.818, 3.064, 23.611], [-1.037, 1.672, 23.611], [-6.604, 4.448, 23.614], [-3.127, 7.924, 24.326], [-0.343, 6.54, 24.319], [2.44, 5.147, 24.341], [-4.515, 5.154, 24.325], [-1.729, 3.766, 24.329], [1.046, 2.357, 24.331], [-1.731, 10.712, 24.335], [1.056, 9.324, 24.322], [3.836, 7.938, 24.333]]}}], "notes_on_the_results": {"notes": ["in cell 1 the two interfaces together are rich in the semiconductor's anions, as the search could choose among a face's endings and add atoms; a real contact with fewer to draw on could have another barrier", "the search could add or remove atoms at the chemical potentials given, as if from a reservoir, and the interface energy includes what that gained; had the two crystals been their only source, with pure elements left over, the same cells would give 1.86 J/m², or less if those elements reacted in turn"]}, "run_times": ["structure search with the learned potential PET-MAD, 3 runs (194 to 229 atoms): 646 to 1,577 s each on 16 vCPUs (AMD EPYC, Intel Xeon).", "r²SCAN relaxation in our DFT code (229 atoms): 441 s on 16 vCPUs (Intel Xeon).", "r²SCAN single point in our DFT code (229 atoms): 431 s on 60 vCPUs (AMD EPYC)."]}